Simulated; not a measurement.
{"formula": "Cs2MoC2O4S5", "space_group": "Pna2_1", "property": "effective masses", "method": {"name": "r²SCAN without spin–orbit coupling or phonons, as the bare bands' conductivity masses, averaged over each edge's carriers at 300 K", "program": "The DFT code and BoltzTraP2 26.3.1"}, "notes": ["A carrier's mass is the harmonic mean over directions.", "The distance to the next band is the least at one k-point, among the states within 0.1 eV of the edge.", "A density-of-states mass gives the effective density of states at 300 K, and can lie under the conductivity mass where a band isn't parabolic.", "Coordinates of k are in the reciprocal axes of the conventional cell.", "The remaining notes are on the crystal's structure and ground state.", "The gap in r²SCAN is typically 20 to 30% too narrow, by our tests."], "caution": "Some of these results are doubtful; see the notes after them.", "values": {"electron_mass_mₑ": 13, "electron_masses_by_direction_mₑ": {"along c": 7.7, "along b": 17, "along a": 21}, "electron_density_of_states_mass_mₑ": 8.7, "effective_density_of_conduction_states_at_300_K_per_cm3": 6.5e+20, "conduction_bottom_at": "Γ", "distance_to_the_next_conduction_band_eV": 0.0, "hole_mass_mₑ": 14, "hole_masses_by_direction_mₑ": {"along c": 6.4, "along b": 26, "along a": 46}, "hole_density_of_states_mass_mₑ": 12, "effective_density_of_valence_states_at_300_K_per_cm3": 1.1e+21, "valence_top_at": "near k = (0.49, 0.5, 0.19)", "distance_to_the_next_valence_band_eV": 0.0}, "structure": {"cell": {"a": 11.925, "b": 11.595, "c": 9.294}, "sites": [["Cs", "4a", 0.0339, 0.208, 0], ["Cs", "4a", 0.1752, 0.4807, 0.3583], ["Mo", "4a", 0.1648, 0.1004, 0.4741], ["C", "4a", 0.1213, 0.5912, 0.745], ["C", "4a", 0.2119, 0.6789, 0.6956], ["O", "4a", 0.038, 0.5758, 0.6698], ["O", "4a", 0.156, 0.9941, 0.5979], ["O", "4a", 0.2096, 0.7091, 0.5683], ["O", "4a", 0.2187, 0.2133, 0.2906], ["S", "4a", 0.0167, 0.9025, 0.8675], ["S", "4a", 0.1002, 0.2637, 0.6062], ["S", "4a", 0.0961, 0.9888, 0.2693], ["S", "4a", 0.1459, 0.5203, 0.9045], ["S", "4a", 0.2287, 0.7396, 0.1146]], "relaxed_in": "r²SCAN", "starting_structure": "a calculated one from the Open Quantum Materials Database"}, "ground_state": {"method": "r²SCAN", "program": "dft", "energy_above_hull_meV_per_atom": 110, "magnetic_order": "none"}, "notes_on_the_results": {"notes": ["The valence band comes within 0.02 eV of its top at Γ too.", "HSE06 puts the conduction bottom near k = (0, 0.25, 0), so the electrons' masses may differ from these.", "HSE06 puts the valence top near k = (0, 0.25, 0), so the holes' masses may differ from these."], "on_the_method": {"known_error": "We have no test on bands as narrow as its electrons' and holes', whose masses depend strongly on the functional, and whose real carriers often hop as small polarons."}}, "run_times": {"this_property": ["r²SCAN single point with band energies, 7 runs (56 atoms, 8 k-points): from 11 s (bands at 4 k-points) to 7.7 min (bands at 320 k-points) on 16 vCPUs, summing to 20 min.", "BoltzTraP2, band interpolation and Boltzmann transport (56 atoms, 18 bands, 206 irreducible k-points): 7 s on 4 vCPUs (AMD EPYC).", "Together these used 5.5 vCPU-hours."]}}